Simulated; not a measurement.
{"formula": "BaPtTe", "space_group": "P6_3/mmc", "property": "lattice thermal conductivity", "of": {"temperature_K": 600}, "method": {"name": "the phonons' Boltzmann equation with three-phonon, four-phonon and isotope scattering but none by electrons, and wave-like tunnelling between branches, on forces from r²SCAN+rVV10", "program": "The DFT code, phono3py 4.13 and FourPhonon 1.3, with our own scripts for the force constants", "known_error": "In our tests near 300 K, some in PBEsol, crystals that were too anharmonic for this method or had imaginary modes came out at 0.3 to 4 times the measured value."}, "notes": ["The crystal is taken as perfectly ordered, and any mixing of its elements on one kind of site, as in a solid solution, would usually lower the conductivity, and greatly if their masses differ widely.", "The supercells' electrons are smeared by 0.2 eV, which weakens any anomaly that comes from the Fermi surface.", "Wavevectors q are in the reciprocal axes of the conventional cell.", "The values leave out spin–orbit coupling."], "caution": "Some of these results are doubtful; see the notes after them.", "values": {"conductivity_W_per_m_K": null}, "structure": {"cell": {"a": 4.65, "c": 9.181}, "sites": [["Ba", "2a", 0, 0, 0], ["Pt", "2c", "1/3", "2/3", 0.25], ["Te", "2d", "1/3", "2/3", 0.75]], "relaxed_in": "r²SCAN+rVV10", "starting_structure": "a calculated one from the Alexandria database"}, "ground_state": {"method": "r²SCAN+rVV10", "program": "dft", "energy_above_hull_meV_per_atom": 122, "magnetic_order": "none"}, "notes_on_the_results": {"notes": ["The conductivity isn't settled, since in displacements as large as thermal motion's at 600 K the cubic forces are 35.6% of the harmonic ones, and we trust force constants of the lattice at rest only up to 30%. Its phonons' widths are on average 6.0% of their frequencies. The fitted force constants give no imaginary phonon.", "The solution itself came to 1.06 W/(m K), as a mean over directions. That and the figures below may be far off, and count as no values. In our tests, crystals that were too anharmonic mostly came out at 0.4 to 0.9 times their measured conductivities, but CuI at 4 times. The force constants were fitted to the forces in 92 randomly displaced supercells, without the long-range forces of Born charges, which need a gap.", "By direction, the solution came to 1.13 W/(m K) in the plane of a and b, and 0.90 along c.", "In r²SCAN+rVV10 the crystal has no gap, or one of under 0.1 eV. Heat that electrons carry, which is most of a good metal's, is left out, and so is their scattering of phonons. In our test, InAs, InSb and black phosphorus, whose calculated gaps are under 0.1 eV, came within 13% of their measured conductivities. Cu, TiC and θ-TaN came within 15% of the lattice's part in published calculations that have that scattering, but W was 4 times as high. Al was about 2 to 3.5 times as high as published even without it. TiN, HfN, TaC and NbC, which were checked for their high values, were 4 to 9 times as high as published lattice parts.", "The heat capacity is 1.44 MJ/(m³ K). In displacements as large as classical thermal motion's, the cubic forces are 36% of the harmonic ones. The strongest bonds set that figure, which says little of a loosely held atom. Over all the modes, most of which carry little heat, the phonons' widths are on average 6.0% of their frequencies. Four-phonon collisions make 17% of the scattering of those that carry the heat.", "Half of the heat is carried by phonons below 35 cm⁻¹, and nine tenths below 70, in a spectrum that reaches 171 and whose widest gap runs from 124 to 134. Half is carried by free paths of over 11 nm, in modes that hold 1.3% of the heat capacity. Half is carried by phonons that are faster than 1.6 km/s, and half by those that live longer than 6.4 ps. These medians follow whichever modes still carry the heat, so more scattering can raise them.", "By frequency, in steps of 10 cm⁻¹ from zero, the shares of the heat are 6, 14, 23, 13, 17, 12, 5, 3 and 2%, with 5% above 90. By branch, counted from the lowest at each wavevector, the first 6 carry 19, 26, 28, 7, 6 and 4%, and the other 12 together 10%.", "These are the 8 modes with the largest shares of the heat on this mesh of 2,025 wavevectors, each with its number of equivalent wavevectors, its frequency, speed and lifetime, and their joint share: branch 3 at q = (1/15, 0, 0), ×6, 21 cm⁻¹, 3.7 km/s, 31 ps, 6.2%; branch 3 at q = (1/15, 0, 1/9), ×12, 24 cm⁻¹, 3.4 km/s, 18 ps, 4.9%; branch 2 at q = (1/15, 0, 0), ×6, 10 cm⁻¹, 1.7 km/s, 73 ps, 3.2%; branch 3 at q = (0, 0, 1/9), ×2, 12 cm⁻¹, 2.9 km/s, 82 ps, 2.5%; branch 1 at q = (1/15, 0, 1/9), ×12, 12 cm⁻¹, 1.7 km/s, 32 ps, 2.2%; branch 2 at q = (1/15, 0, 1/9), ×12, 13 cm⁻¹, 1.9 km/s, 27 ps, 2.1%; branch 2 at q = (1/15, 0, 2/9), ×12, 18 cm⁻¹, 1.8 km/s, 34 ps, 2.0%; branch 2 at q = (1/15, 1/15, 1/9), ×12, 19 cm⁻¹, 1.8 km/s, 20 ps, 1.3%. The modes nearest Γ also stand for the longer waves that the mesh misses, so their shares, and those of the lowest frequencies, depend on the mesh. The four-phonon rates are sampled at random, so the lifetime and share of a mode that is scattered mostly that way can be far off.", "It would be 21% higher without four-phonon scattering, the same with one isotope of each element, and 1% higher by relaxation times. Tunnelling between modes gives 8% of it, or 0.09 W/(m K), which is left out of the shares of the heat above. Our own correction for the longest sound waves, which phono3py's mesh samples poorly, gives 9% of the conductivity. In grains of 100 nm, whose walls scatter every phonon, it is 0.85 W/(m K), or 80% as much. That includes 0.09 W/(m K) of tunnelling, which was calculated again with the walls' scattering added to the modes' widths. Of the heat in those grains, tunnelling aside, half is carried below 41 cm⁻¹ and nine tenths below 75, and the lowest three branches carry 67%. With tunnelling, the conductivity within such a grain is 0.92 W/(m K) along a, 0.92 along b and 0.70 along c. Tunnelling isn't calculated again for the mean values without four-phonon scattering and with one isotope of each element, but is held at 0.09 W/(m K).", "By the fitted force constants, the lowest optical mode at Γ is 47 cm⁻¹, moving the atoms mostly perpendicular to c, with 75% of its kinetic energy on Pt and 25% on Te; and the lowest mode of the waves that double the cell, at A, is 31 cm⁻¹, moving the atoms mostly perpendicular to c, with 52% of its kinetic energy on Pt, 26% on Te and 22% on Ba. Under 40 cm⁻¹ the fit can be off by tens of cm⁻¹, and can hide a weak instability. A mode can be low because its atoms are heavy, so these shares needn't show which atom is held most loosely.", "At 600 K its phonons are strongly damped. Heat then also shifts their frequencies, which is left out, and can change the value by a third or more.", "A separate calculation of its harmonic spectrum, by frozen waves, found no imaginary mode at its own wavevectors."]}, "run_times": {"this_property": ["Drawing of randomly displaced supercells: 1 s on 4 vCPUs (AMD EPYC).", "r²SCAN+rVV10 single point, 96 runs: from 8 s (18 atoms, 36 k-points) to 84 s (30 atoms, 36 k-points) on 16 vCPUs, summing to 35 min.", "phono3py and FourPhonon, phonon Boltzmann transport with three-phonon scattering and randomly sampled four-phonon processes, after a fit of force constants to given forces (6 atoms, 2,025 three-phonon q-points): 2.5 min on 16 vCPUs (AMD EPYC).", "Together these used 9.9 vCPU-hours."]}}